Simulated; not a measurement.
{"formula": "CaScAlSiO6", "space_group": "C2", "property": "effective masses", "method": {"name": "r²SCAN without spin–orbit coupling or phonons, as the bare bands' conductivity masses, averaged over each edge's carriers at 300 K", "program": "The DFT code and BoltzTraP2 26.3.1"}, "notes": ["A carrier's mass is the harmonic mean over directions.", "The distance to the next band is the least at one k-point, among the states within 0.1 eV of the edge.", "A density-of-states mass gives the effective density of states at 300 K, and can lie under the conductivity mass where a band isn't parabolic.", "Coordinates of k are in the reciprocal axes of the conventional cell.", "The remaining notes are on the crystal's structure and ground state.", "The gap in r²SCAN is typically 20 to 30% too narrow, by our tests."], "caution": "Some of these results are doubtful; see the notes after them.", "values": {"electron_mass_mₑ": 4.9, "electron_masses_by_direction_mₑ": {"along c": 2.9, "normal to the bc plane": 6.9, "along b": 7.7}, "electron_density_of_states_mass_mₑ": 6.3, "effective_density_of_conduction_states_at_300_K_per_cm3": 4e+20, "conduction_bottom_at": "zone-boundary point k = (0, 0, 0.5)", "distance_to_the_next_conduction_band_eV": 0.07, "hole_mass_mₑ": 13, "hole_masses_by_direction_mₑ": {"at 18° from a": 9.3, "along b": 13, "at 18° from the normal to the ab plane": 19}, "hole_density_of_states_mass_mₑ": 11, "effective_density_of_valence_states_at_300_K_per_cm3": 9.5e+20, "valence_top_at": "Γ", "distance_to_the_next_valence_band_eV": 0.18}, "structure": {"cell": {"a": 9.913, "b": 8.987, "c": 5.466, "beta": 106.07}, "sites": [["Ca", "2a", 0, 0, 0], ["Ca", "2b", 0, 0.3779, 0.5], ["Sc", "2a", 0, 0.5903, 0], ["Sc", "2b", 0, 0.7828, 0.5], ["Al", "4c", 0.2109, 0.094, 0.5172], ["Si", "4c", 0.2071, 0.2777, 0.0146], ["O", "4c", 0.1062, 0.5935, 0.3822], ["O", "4c", 0.121, 0.7755, 0.8963], ["O", "4c", 0.1291, 0.9283, 0.4081], ["O", "4c", 0.1386, 0.4386, 0.9254], ["O", "4c", 0.146, 0.1709, 0.7626], ["O", "4c", 0.1475, 0.2117, 0.2439]], "relaxed_in": "r²SCAN", "starting_structure": "a calculated one from the Alexandria database"}, "ground_state": {"method": "r²SCAN", "program": "dft", "energy_above_hull_meV_per_atom": 12, "magnetic_order": "none"}, "notes_on_the_results": {"on_the_method": {"known_error": "We have no test on bands as narrow as its electrons' and holes', whose masses depend strongly on the functional, and whose real carriers often hop as small polarons."}}, "run_times": {"this_property": ["r²SCAN single point with band energies, 4 runs (20 atoms, 45 k-points): from 16 s (bands at 76 k-points) to 27 s (bands at 290 k-points) on 16 vCPUs (AMD EPYC), summing to 92 s.", "r²SCAN single point with band energies (20 atoms, 45 k-points, bands at 1 k-point): 14 s on 4 vCPUs (AMD EPYC).", "BoltzTraP2, band interpolation and Boltzmann transport (20 atoms, 6 bands, 326 irreducible k-points): 6 s on 4 vCPUs (AMD EPYC).", "Together these used 26 vCPU-minutes."]}}